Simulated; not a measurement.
{"step": "CH2CHC* → CHCHC* + H*", "face": "β-Mo₂N(001)", "about": "Part of a network of reactions for the thermal atomic layer deposition of Mo2N on itself. The slab was cut from the crystal at rev-vdW-DF2's lattice (a = 4.244, c = 7.987 Å), and is 10.3 Å thick, with its lowest 67% of atoms held and Mo and N outermost. In rev-vdW-DF2 it had the lowest surface energy of 12 endings with the film's own formula, of 8 low-index faces that aren't polar, each in its smallest cell. In rev-vdW-DF2's tests of this slab with Cl, CO and an adatom, a finer k-mesh than the energies' moved an energy of adsorption by up to 0.03 eV (1.3%), a wider cell (where the site was the same) by 0.01 eV (0.4%), and more held layers by 0.01 eV (0.6%), where the percentages are of those energies' mean size. In rev-vdW-DF2 3.5% of the bulk crystal's phonon modes are imaginary, down to 125i cm⁻¹, so it may distort, though this slab didn't. By that functional's static energies this ending would take up more N wherever the film is stable, so a lone fragment here binds to a face that would probably be partly covered. Vibrations are taken on a rigid slab, so by the reduced mass the stretch of a bond to one of its N, other than H's, can be a quarter or more too low. The film is taken to be this form of the crystal, though it may grow in another, or be amorphous.", "method": "Plane-wave PAW DFT in our DFT code. rev-vdW-DF2 made the structures and vibrations, from starts that learned potentials proposed, and r²SCAN+rVV10, optB88-vdW and RPBE are single points on those structures. optB88-vdW is close kin to rev-vdW-DF2, so their agreement shows little, and RPBE has no dispersion, so it binds large fragments too weakly. A star marks what is adsorbed. Each fragment is alone in its cell on a clean face, where a film that grows is crowded and rough. Energies are electronic, with no zero-point energy unless they say so. The slab is Mo72N36, with its lowest 72 atoms held, in a cell of 1.08 nm² by 27.5 Å, with a dipole correction. Its k-mesh is 2×2 shifted for structures and 3×3 shifted for energies, which are extrapolated from a Gaussian smearing of 0.2 eV. Each energy had a search for lower electronic states. rev-vdW-DF2's also tested for a magnet, and the other methods have spin only where it found one. Wavenumbers are with the slab held still, so by the reduced mass the stretch of a bond to one of its atoms is too low, by up to about half where that atom is much the lighter. Reactants and products are each at their lowest found, and apart, from runs that aren't among those timed here. Atoms count as bonded within 1.22 times the sum of their covalent radii plus 0.1 Å, and hollows of different stacking aren't told apart.", "search": "The learned potential PET-MAD began 18 scans and 40 guesses with the bonds half made, and refined the lowest, which it also tried at 24 other places. Another learned potential climbed from 32 copies of the lowest tops. DFT tried 3 of the lowest paths, and a lower one may exist. Moves between sites and conformers are taken to be faster than the step. One calculator jumped between all these structures, which is the likely cause of any warning on its trajectory's energy.", "known_errors": ["Against 15 barriers of small molecules on Ru, Rh, Ir and NiAl, derived from measurements (three are those of functionals that match molecular beams, one of them RPBE), the mean absolute error was 0.41 eV (46% of the mean size) in rev-vdW-DF2, 0.50 (55%) in r²SCAN+rVV10, 0.35 (39%) in optB88-vdW and 0.16 (18%) in RPBE. On average rev-vdW-DF2 put the 7 from the gas 0.56 eV (77%) too low, the 5 splittings on the surface 0.29 eV (31%) too low and the 3 recombinations 0.28 eV (22%) too high. In rev-vdW-DF2, 29 differences between them of over 0.2 eV (0.87 on average) were 58% off, and 86% had the right sign. So rev-vdW-DF2 missed our pass mark (0.2 eV and 25%, with differences under 50% off and 85% right in sign). RPBE met it. Trends between faces are barely tested. No measured case had a halogen, a precursor or a large ligand, or was on Mo or a silicide.", "A random 162 steps were searched again on PET-MAD alone, about three times as hard and from another seed. In rev-vdW-DF2 its top was over 0.1 eV lower (about 14% of a typical barrier) in 24, and that much higher in 11. Only 10 of the lower ones were converged saddles that lead to the products, and those were at most 0.5 eV lower.", "As a test of the program alone, VASP made r²SCAN+rVV10 single points on the same structures for 1099 steps of smaller fragments without spin. Its barriers differed from our DFT code's by a mean 0.004 eV (0.6% of their mean size), and by at most 0.03."], "outcome": "The top is a saddle that was converged on DFT's forces, with a negative curvature along its mode. DFT relaxations from its two sides gave the structures before and after it. Those could stop at 0.05 eV/Å, so either may be a shelf and no true minimum.", "top_above_the_reactants_eV": {"rev-vdW-DF2": 1.54, "r²SCAN+rVV10": 1.68, "optB88-vdW": 1.58, "RPBE": 1.53, "range": "0.15 eV, 9% of their mean size (0.14 eV without RPBE)"}, "reaction_energy_eV": {"rev-vdW-DF2": 0.76, "r²SCAN+rVV10": 0.86, "optB88-vdW": 0.8, "RPBE": 0.78, "range": "0.10 eV, 12% of their mean size (0.10 eV without RPBE)", "signs": "agree"}, "rates": {"about": "By transition-state theory, at kT/h over the highest in free energy of the top and the two sides, with no tunnelling, diffusion or count of equivalent paths. Where two fragments meet, a constant is per site, and is to be multiplied by both coverages. The adsorbate's atoms vibrate harmonically on a rigid slab, with imaginary modes and those under 50 cm⁻¹ raised to that, which understates the entropy of what is loosely bound.", "°C": [200, 300, 400], "forward": {"rev-vdW-DF2_zero_point_change_to_the_top_eV": -0.17, "rev-vdW-DF2_prefactor_over_the_top_at_300_°C_per_s": "1.2e+13", "log10_rate_constant_per_s": {"rev-vdW-DF2": [-1.7, 1.0, 2.8], "r²SCAN+rVV10": [-3.1, -0.2, 1.8], "optB88-vdW": [-2.0, 0.7, 2.6], "RPBE": [-1.6, 1.0, 2.9], "range": [1.5, 1.2, 1.1], "range_without_RPBE": [1.4, 1.2, 1.0]}}, "backward": {"rev-vdW-DF2_zero_point_change_to_the_top_eV": 0.02, "rev-vdW-DF2_prefactor_over_the_top_at_300_°C_per_s": "8.6e+12", "log10_rate_constant_per_s": {"rev-vdW-DF2": [4.3, 5.9, 6.9], "r²SCAN+rVV10": [4.0, 5.6, 6.7], "optB88-vdW": [4.4, 5.9, 7.0], "RPBE": [4.6, 6.1, 7.1], "range": [0.6, 0.5, 0.4], "range_without_RPBE": [0.4, 0.3, 0.3]}}}, "in_rev-vdW-DF2": {"apart": {"CH2CHC*": "C to 4 Mo; C to 2 Mo; C to 1 Mo", "CHCHC*": "C to 4 Mo; C to 1 Mo", "H*": "H to 4 Mo"}, "along_the_path": {"before": {"eV_against_the_top_on_the_structures_mesh": -1.52, "parting_C4–H6_Å": 1.09, "bonded": "C to 4 Mo; C to 2 Mo; C to 1 Mo"}, "top": {"eV_against_the_top_on_the_structures_mesh": 0.0, "parting_C4–H6_Å": 1.53, "bonded": "C to 4 Mo; C to 1 Mo; H to 1 Mo"}, "after": {"eV_against_the_top_on_the_structures_mesh": -0.8, "parting_C4–H6_Å": 2.96, "bonded": "C to 4 Mo; C to 1 Mo; H to 4 Mo"}}, "at_the_top": {"bonds_to_the_slab_Å": {"C1–Mo(s)": [2.19, 2.22, 2.24, 2.32], "C4–Mo(s)": [2.22], "H6–Mo(s)": [1.81]}, "own_bonds_Å": {"C1–C2": 1.47, "C2–H3": 1.1, "C2–C4": 1.37, "C4–H5": 1.09}, "bader_charge_e": -1.3, "bader_charges_e": {"C1": -0.9, "C2": -0.04, "H3": 0.02, "C4": -0.3, "H5": 0.04, "H6": -0.12}, "work_function_eV": {"clean": 4.15, "with_it": 4.07}, "d_band_centre_of_the_bonded_atoms_when_clean_eV": -0.3, "largest_move_of_a_slab_atom_Å": 0.18, "wavenumbers_cm-1": "1106i 123 210 266 340 386 444 535 659 704 871 1009 1078 1232 1384 1607 2927 3067", "structure_Å": "C1 0.00 0.00 0.74; C2 0.43 0.47 2.06; H3 -0.03 0.12 3.00; C4 1.40 1.44 2.01; H5 1.76 1.96 2.89; H6 2.61 1.85 1.17; Mo(s) -1.44 -1.41 -0.23; Mo(s) 1.50 1.50 -0.21; Mo(s) -1.44 1.38 -0.24; Mo(s) 1.32 -1.44 -0.25"}}, "doubts": ["Some of these results are doubtful; see the notes after them."], "notes_on_the_results": {"doubts": ["CH2CHC* had the program's warning on its electronic state: density in vacuum."]}, "run_times": ["a search for a fragment's poses with the learned potential PET-MAD (114 atoms): 801 s on 16 vCPUs (Intel Xeon).", "a search for a step's saddles with the learned potential PET-MAD (114 atoms): 1,534 s on 16 vCPUs (Intel Xeon).", "rev-vdW-DF2 search for a saddle and its ends in our DFT code, with the learned potential PET-MAD choosing the steps, 2 runs (114 atoms): 852 to 941 s each on 16 vCPUs (AMD EPYC).", "rev-vdW-DF2 relaxation of a slab in our DFT code (108 atoms): 56 s on 16 vCPUs (AMD EPYC).", "rev-vdW-DF2 single point on a slab in our DFT code, with a search for lower electronic states, 3 runs (108 to 114 atoms): 31 to 1,487 s each on 16 vCPUs (AMD EPYC, Intel Xeon).", "r²SCAN+rVV10 single point on a slab in our DFT code, with a search for lower electronic states, 2 runs (108 to 114 atoms): 227 to 724 s each on 16 vCPUs (AMD EPYC, Intel Xeon).", "optB88-vdW single point on a slab in our DFT code, with a search for lower electronic states, 2 runs (108 to 114 atoms): 95 to 413 s each on 16 vCPUs (Intel Xeon).", "RPBE single point on a slab in our DFT code, with a search for lower electronic states, 2 runs (108 to 114 atoms): 78 to 122 s each on 16 vCPUs (AMD EPYC, Intel Xeon).", "searches for saddles and their ends with a learned potential, and not DFT (114 atoms): 33 s on one shared H100.", "rev-vdW-DF2 force constants of an adsorbate by finite differences in our DFT code (114 atoms): 1,075 s on 16 vCPUs (Intel Xeon)."]}